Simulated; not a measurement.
{"material": "amorphous SiO₂/largely crystalline HfO₂ with an oxide layer of 50% Sc and 50% Te", "family": "dipole layers between amorphous silica and largely crystalline hafnia", "design": {"dopant": "Sc", "codopant": "Te", "share": 50}, "added_cations_1e14_per_cm2": {"Sc": 3.63, "Te": 3.63}, "method": "Learned potentials made this structure. NEP89 quenched the two films, and PET-MAD relaxed them, and then, with every mass set to 25 u, melted the middle of the stack at 5000 K, held it at 3200 K for 4.5 ps, cooled it to 1400 K in 9 ps and then to 100 K, and relaxed it. r²SCAN at 500 eV (PAW, Γ point, dipole correction) then relaxed it for up to 12 steps, towards 0.12 eV/Å. Atoms tagged 0 stayed where the potentials put them, and those tagged 2 moved as one body. The undoped stacks' and crystalline oxides' values were calculated beforehand in the DFT code, with the same PAW files. A threshold shift is the vacuum step of a blank, which is the same stack with a layer of HfO₂, less this stack's.", "check_against_measurements": "This method missed its check: for six elements, differences between mean shifts were 0.32 V off, where 0.25 was allowed and predicting no change gives 0.44. That supports a large change's direction, and not its size. The other quantities are unchecked. Measured with Sc alone, in other stacks: −0.05 V for a whole film of its oxide, with fixed charge taken out (Adachi et al., ECS Transactions 11(4), 157, 2007). No measured shift was compared for Te.", "limits": "There is no silicon channel, gate metal or fixed charge, and the layer was put at the interface by hand. The potentials have no explicit long-range electrostatics. PET-MAD's energies favour large dipoles more than r²SCAN's do, so it probably exaggerates differences between layers. The slab's free faces can set its gap. The melt's height is fixed by an assumed volume for each oxide, which the added thickness mostly repeats.", "note": "This is one small glass. Its step scatters from glass to glass by 0.6 to 1.2 V, depending on the layer, so only the mean of many is a prediction. A state's shares are as the DFT code divides it among the atoms, and another division would give other shares.", "zero_of_the_shifts": "The blank only adds HfO₂ to HfO₂, which should shift nothing, yet its vacuum step lies 0.26 ± 0.05 V from that of the stack with no layer, for an unknown cause. So the zero of these shifts is unsure by about that much, and those from the blank were mostly more negative than the measured ones.", "threshold_shift_of_all_cells_V": {"mean": -0.511, "standard_error": 0.065, "cells": 126, "mean_from_the_stack_with_no_layer": -0.248}, "r2SCAN": {"vacuum_step_hafnia_less_silica_eV": -1.157, "slab_gap_eV": 3.077, "highest_filled_state_shares": {"O": 0.95, "Si": 0.0, "Hf": 0.05, "Te": 0.0, "Sc": 0.0}, "lowest_empty_state_shares": {"O": 0.42, "Si": 0.01, "Hf": 0.04, "Te": 0.47, "Sc": 0.06}, "threshold_shift_V": -1.228, "largest_force_left_eV_per_angstrom": 0.071, "dopants": {"Sc": {"effective_coordination_number": 4.69, "oxygen_bond_angstrom": 2.066, "share_of_its_oxygens_on_Si": 0.58, "share_of_its_oxygens_on_Hf": 0.53}, "Te": {"effective_coordination_number": 3.34, "oxygen_bond_angstrom": 1.922, "share_of_its_oxygens_on_Si": 0.5, "share_of_its_oxygens_on_Hf": 0.57}}, "Si_O_Si_bridges": 40, "oxygens_on_one_Si": 16, "O_O_bonds": 0}, "structure_from_the_learned_potentials": {"cell_angstrom": [10.5, 10.5, 29.0], "elements": "O Si Si Si O O O Si O O O Si Si O Si O Si Si Si O Si O O Si O O O Si Si O O O O O Si O O Si O O Si O O O O Si O O Si O O O O Si O Si O O O Si Si O O Si O O O O O O O O Hf O O Hf O O O O Hf O O Hf Hf O Hf O O O Hf O Hf O O O O O Hf O Hf O O O Hf O O Hf O O Hf Hf O O Hf O O O O Hf Hf O O O O Hf O Hf O O Hf O O O Hf O O O Hf O Hf O O Hf O Te O O Sc O O Sc O O O Sc O Te O O Te O Te Sc O O", "tags": "1110001111100100011011100101100111000101100000110010101100000111001000012121221112122112221111122121211122121111212222112211112222121122222211211111111111111111111111", "positions_angstrom": [[2.257, 3.397, 14.729], [3.669, 4.359, 11.26], [6.372, 7.392, 9.055], [1.159, 3.825, 5.841], [6.919, 7.622, 5.857], [6.469, 1.469, 6.078], [10.405, 4.21, 9.815], [8.902, 4.936, 13.395], [2.096, 4.812, 11.261], [10.076, 0.449, 13.091], [3.499, 9.523, 11.243], [8.874, 3.632, 6.166], [10.361, 4.846, 8.342], [1.936, 10.113, 17.888], [3.841, 4.795, 5.645], [1.033, 4.197, 7.428], [7.846, 0.888, 6.755], [8.217, 1.186, 9.765], [4.404, 9.732, 9.95], [4.77, 3.497, 5.246], [6.415, 5.949, 11.725], [9.788, 1.23, 9.593], [4.074, 8.663, 16.856], [8.081, 8.376, 6.74], [1.217, 0.791, 8.078], [7.469, 4.946, 12.5], [1.856, 8.238, 7.258], [3.633, 8.198, 15.368], [0.381, 0.067, 9.242], [8.982, 2.022, 6.46], [10.392, 9.069, 8.71], [4.868, 5.381, 11.706], [5.44, 8.488, 9.79], [6.435, 7.348, 12.534], [2.26, 1.358, 6.975], [3.602, 4.779, 7.244], [3.718, 9.927, 8.468], [0.589, 4.131, 11.287], [2.317, 4.683, 5.052], [7.375, 2.452, 10.34], [3.608, 2.822, 13.947], [7.567, 8.204, 8.3], [1.594, 2.268, 5.826], [10.159, 4.002, 5.215], [4.715, 6.122, 5.323], [6.066, 3.047, 6.129], [3.179, 6.689, 15.276], [7.781, 0.133, 10.986], [0.318, 7.854, 7.734], [0.245, 6.421, 8.508], [1.007, 0.004, 10.742], [8.157, 9.908, 6.199], [4.194, 1.358, 14.133], [4.162, 3.597, 8.186], [1.956, 0.702, 13.075], [6.22, 8.664, 13.395], [7.372, 3.883, 5.605], [3.384, 2.216, 7.787], [7.768, 0.681, 8.341], [3.17, 9.232, 7.092], [5.41, 7.195, 6.333], [4.04, 3.873, 9.763], [6.844, 6.311, 10.186], [0.72, 0.966, 12.038], [5.585, 6.609, 7.848], [2.811, 0.039, 6.198], [5.203, 0.7, 10.177], [9.612, 7.793, 6.613], [8.996, 4.578, 7.489], [4.389, 8.449, 6.401], [5.712, 3.369, 7.701], [5.77, 10.009, 12.59], [4.242, 10.468, 23.519], [3.709, 3.148, 12.347], [5.714, 10.469, 22.134], [0.677, 8.63, 18.718], [2.949, 8.726, 23.891], [8.234, 6.967, 21.94], [9.173, 3.644, 14.376], [7.08, 8.747, 20.028], [0.765, 1.508, 18.394], [8.237, 3.468, 21.941], [4.803, 8.478, 14.216], [4.242, 3.469, 23.522], [6.826, 5.221, 22.425], [9.898, 7.028, 18.059], [0.674, 5.307, 18.284], [5.709, 6.97, 22.132], [0.143, 1.718, 23.942], [0.142, 8.72, 23.944], [6.159, 1.735, 18.528], [7.144, 5.189, 20.357], [8.551, 3.455, 19.862], [7.134, 1.696, 20.288], [1.712, 5.209, 20.218], [2.988, 10.47, 21.933], [5.39, 8.717, 23.947], [6.04, 9.893, 16.244], [9.494, 3.468, 23.522], [4.23, 5.222, 20.238], [1.575, 5.223, 22.42], [10.079, 10.335, 18.355], [9.608, 5.147, 19.695], [2.607, 4.54, 17.964], [1.579, 1.721, 22.419], [0.458, 6.972, 22.129], [7.097, 6.721, 18.302], [6.829, 1.719, 22.427], [9.621, 1.778, 19.786], [0.555, 1.351, 15.999], [6.127, 8.654, 18.097], [8.468, 6.925, 19.764], [5.714, 3.47, 22.135], [7.432, 0.085, 18.207], [1.578, 8.721, 22.417], [0.463, 10.47, 22.128], [0.14, 5.22, 23.944], [5.387, 5.22, 23.948], [7.32, 3.544, 18.241], [3.038, 3.496, 19.718], [9.492, 6.969, 23.521], [8.24, 10.463, 21.941], [1.701, 2.005, 20.17], [2.805, 1.982, 17.898], [7.574, 9.005, 14.198], [8.617, 10.412, 19.838], [2.986, 3.471, 21.938], [9.496, 10.467, 23.521], [8.2, 5.221, 23.895], [8.203, 1.721, 23.896], [0.722, 10.4, 14.682], [2.946, 5.225, 23.891], [4.809, 7.291, 18.947], [0.654, 5.345, 16.178], [6.827, 8.719, 22.425], [2.982, 6.978, 21.935], [0.461, 3.471, 22.129], [2.95, 1.722, 23.89], [4.239, 6.971, 23.52], [5.39, 1.719, 23.947], [3.07, 6.885, 19.857], [1.867, 8.545, 20.295], [8.2, 8.718, 23.898], [5.719, 5.261, 18.932], [4.65, 3.94, 14.688], [7.856, 9.992, 15.857], [5.837, 2.159, 16.495], [2.544, 9.304, 14.768], [3.678, 10.147, 13.123], [10.147, 4.943, 12.319], [0.045, 3.33, 17.758], [9.598, 7.101, 15.928], [1.896, 7.048, 18.207], [5.15, 4.966, 16.923], [4.929, 3.133, 19.196], [0.236, 3.371, 15.591], [7.956, 8.348, 16.782], [6.34, 1.248, 11.612], [0.674, 2.557, 11.698], [10.293, 8.864, 15.471], [6.227, 3.855, 15.834], [8.874, 6.224, 14.36], [3.534, 0.314, 17.125], [2.974, 4.952, 16.034], [9.639, 8.596, 20.106], [4.808, 0.077, 18.558]]}, "structure_after_r2SCAN": {"cell_angstrom": [10.5, 10.5, 29.0], "elements": "O Si Si Si O O O Si O O O Si Si O Si O Si Si Si O Si O O Si O O O Si Si O O O O O Si O O Si O O Si O O O O Si O O Si O O O O Si O Si O O O Si Si O O Si O O O O O O O O Hf O O Hf O O O O Hf O O Hf Hf O Hf O O O Hf O Hf O O O O O Hf O Hf O O O Hf O O Hf O O Hf Hf O O Hf O O O O Hf Hf O O O O Hf O Hf O O Hf O O O Hf O O O Hf O Hf O O Hf O Te O O Sc O O Sc O O O Sc O Te O O Te O Te Sc O O", "tags": "1110001111100100011011100101100111000101100000110010101100000111001000012121221112122112221111122121211122121111212222112211112222121122222211211111111111111111111111", "positions_angstrom": [[2.256, 3.22, 14.566], [3.658, 4.322, 11.238], [6.382, 7.373, 9.044], [1.159, 3.825, 5.841], [6.919, 7.622, 5.857], [6.469, 1.469, 6.078], [10.417, 4.189, 9.804], [8.846, 4.796, 13.3], [2.093, 4.79, 11.28], [10.103, 0.387, 13.027], [3.467, 9.4, 11.177], [8.874, 3.632, 6.166], [10.361, 4.846, 8.342], [1.979, 9.954, 17.638], [3.841, 4.795, 5.645], [1.033, 4.197, 7.428], [7.846, 0.888, 6.755], [8.222, 1.167, 9.769], [4.41, 9.693, 9.932], [4.77, 3.497, 5.246], [6.416, 5.85, 11.651], [9.794, 1.219, 9.607], [4.125, 8.489, 16.679], [8.081, 8.376, 6.74], [1.217, 0.791, 8.078], [7.437, 4.793, 12.387], [1.856, 8.238, 7.258], [3.66, 8.035, 15.198], [0.382, 0.061, 9.229], [8.982, 2.022, 6.46], [10.392, 9.069, 8.71], [4.855, 5.333, 11.7], [5.468, 8.47, 9.785], [6.516, 7.239, 12.454], [2.26, 1.358, 6.975], [3.602, 4.779, 7.244], [3.718, 9.927, 8.468], [0.597, 4.097, 11.272], [2.317, 4.683, 5.052], [7.363, 2.409, 10.361], [3.612, 2.666, 13.793], [7.567, 8.204, 8.3], [1.594, 2.268, 5.826], [10.159, 4.002, 5.215], [4.715, 6.122, 5.323], [6.066, 3.047, 6.129], [3.181, 6.541, 15.043], [7.787, 0.078, 10.951], [0.318, 7.854, 7.734], [0.245, 6.421, 8.508], [1.049, -0.012, 10.701], [8.157, 9.908, 6.199], [4.272, 1.234, 13.976], [4.162, 3.597, 8.186], [1.995, 0.631, 13.017], [6.272, 8.562, 13.292], [7.372, 3.883, 5.605], [3.384, 2.216, 7.787], [7.768, 0.681, 8.341], [3.17, 9.232, 7.092], [5.41, 7.195, 6.333], [4.028, 3.892, 9.738], [6.836, 6.233, 10.12], [0.754, 0.932, 11.998], [5.585, 6.609, 7.848], [2.811, 0.039, 6.198], [5.166, 0.67, 10.22], [9.612, 7.793, 6.613], [8.996, 4.578, 7.489], [4.389, 8.449, 6.401], [5.712, 3.369, 7.701], [5.789, 9.893, 12.491], [4.273, 10.318, 23.261], [3.708, 3.024, 12.208], [5.745, 10.319, 21.876], [0.711, 8.48, 18.465], [2.98, 8.575, 23.633], [8.265, 6.817, 21.682], [9.111, 3.472, 14.229], [7.11, 8.62, 19.761], [0.78, 1.366, 18.164], [8.268, 3.318, 21.683], [4.843, 8.325, 14.075], [4.273, 3.318, 23.264], [6.857, 5.071, 22.168], [9.922, 6.864, 17.842], [0.688, 5.15, 18.07], [5.74, 6.819, 21.874], [0.174, 1.568, 23.684], [0.173, 8.57, 23.686], [6.203, 1.622, 18.271], [7.178, 5.044, 20.105], [8.598, 3.309, 19.618], [7.168, 1.558, 20.026], [1.742, 5.06, 19.965], [3.02, 10.319, 21.675], [5.421, 8.567, 23.689], [6.067, 9.756, 16.033], [9.525, 3.318, 23.264], [4.245, 5.068, 19.981], [1.606, 5.073, 22.162], [10.115, 10.192, 18.123], [9.641, 5.008, 19.488], [2.6, 4.353, 17.72], [1.61, 1.57, 22.161], [0.489, 6.822, 21.871], [7.128, 6.567, 18.042], [6.86, 1.568, 22.169], [9.661, 1.626, 19.565], [0.563, 1.218, 15.858], [6.148, 8.498, 17.87], [8.497, 6.78, 19.514], [5.745, 3.319, 21.877], [7.492, -0.01, 17.938], [1.609, 8.571, 22.159], [0.494, 10.32, 21.87], [0.171, 5.07, 23.686], [5.418, 5.07, 23.69], [7.362, 3.42, 17.999], [3.074, 3.339, 19.478], [9.523, 6.819, 23.264], [8.271, 10.312, 21.683], [1.734, 1.852, 19.929], [2.837, 1.82, 17.667], [7.641, 8.925, 14.055], [8.656, 10.273, 19.595], [3.018, 3.321, 21.68], [9.528, 10.316, 23.263], [8.231, 5.071, 23.637], [8.234, 1.571, 23.638], [0.753, 10.253, 14.57], [2.978, 5.075, 23.633], [4.856, 7.147, 18.751], [0.653, 5.188, 15.956], [6.858, 8.569, 22.167], [3.013, 6.828, 21.678], [0.492, 3.321, 21.871], [2.981, 1.572, 23.632], [4.27, 6.821, 23.262], [5.421, 1.568, 23.69], [3.1, 6.736, 19.607], [1.895, 8.396, 20.032], [8.231, 8.568, 23.64], [5.751, 5.115, 18.702], [4.637, 3.808, 14.511], [7.883, 9.914, 15.714], [5.911, 2.053, 16.236], [2.574, 9.153, 14.624], [3.702, 10.014, 13.025], [10.139, 4.897, 12.297], [0.021, 3.191, 17.556], [9.591, 6.962, 15.767], [1.926, 6.884, 17.954], [5.162, 4.84, 16.705], [4.96, 2.993, 18.944], [0.221, 3.228, 15.404], [8.019, 8.269, 16.613], [6.358, 1.167, 11.614], [0.698, 2.526, 11.688], [10.36, 8.7, 15.34], [6.234, 3.762, 15.596], [8.73, 6.049, 14.298], [3.578, 0.181, 16.922], [2.959, 4.807, 15.817], [9.664, 8.45, 19.85], [4.847, -0.032, 18.348]]}, "run_times": ["melt and quench of 2 cells with the learned potential PET-MAD, 64 runs (166 atoms): 2,055 to 4,814 s each on 4 vCPUs (AMD EPYC, Intel Xeon).", "r²SCAN relaxation, 128 runs (166 atoms): 116 to 928 s each on 16 vCPUs (AMD EPYC, Intel Xeon).", "HSE06 single point, 4 runs (166 atoms): 445 to 542 s each on 16 vCPUs (AMD EPYC)."]}